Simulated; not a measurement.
{"material": "amorphous SiO₂/largely crystalline HfO₂ with an oxide layer of 50% Lu and 50% Ti", "family": "dipole layers between amorphous silica and largely crystalline hafnia", "design": {"dopant": "Lu", "codopant": "Ti", "share": 50}, "added_cations_1e14_per_cm2": {"Lu": 3.63, "Ti": 3.63}, "method": "Learned potentials made this structure. NEP89 quenched the two films, and PET-MAD relaxed them, and then, with every mass set to 25 u, melted the middle of the stack at 5000 K, held it at 3200 K for 4.5 ps, cooled it to 1400 K in 9 ps and then to 100 K, and relaxed it. r²SCAN at 500 eV (PAW, Γ point, dipole correction) then relaxed it for up to 12 steps, towards 0.12 eV/Å. Atoms tagged 0 stayed where the potentials put them, and those tagged 2 moved as one body. The undoped stacks' and crystalline oxides' values were calculated beforehand in the DFT code, with the same PAW files. A threshold shift is the vacuum step of a blank, which is the same stack with a layer of HfO₂, less this stack's.", "check_against_measurements": "This method missed its check: for six elements, differences between mean shifts were 0.32 V off, where 0.25 was allowed and predicting no change gives 0.44. That supports a large change's direction, and not its size. The other quantities are unchecked. No measured shift was compared for Lu. Measured with Ti alone, in other stacks: about +0.25 V for 1 nm of its oxide (Maeng et al., Applied Physics Letters 96, 082905, 2010).", "limits": "There is no silicon channel, gate metal or fixed charge, and the layer was put at the interface by hand. The potentials have no explicit long-range electrostatics. PET-MAD's energies favour large dipoles more than r²SCAN's do, so it probably exaggerates differences between layers. The slab's free faces can set its gap. The melt's height is fixed by an assumed volume for each oxide, which the added thickness mostly repeats.", "note": "This is one small glass. Its step scatters from glass to glass by 0.6 to 1.2 V, depending on the layer, so only the mean of many is a prediction. A state's shares are as the DFT code divides it among the atoms, and another division would give other shares.", "zero_of_the_shifts": "The blank only adds HfO₂ to HfO₂, which should shift nothing, yet its vacuum step lies 0.26 ± 0.05 V from that of the stack with no layer, for an unknown cause. So the zero of these shifts is unsure by about that much, and those from the blank were mostly more negative than the measured ones. This layer's mean shift is negative from the blank and positive from the stack with no layer, so the calculation doesn't show which way it moves a threshold.", "threshold_shift_of_all_cells_V": {"mean": -0.128, "standard_error": 0.069, "cells": 127, "mean_from_the_stack_with_no_layer": 0.135}, "r2SCAN": {"vacuum_step_hafnia_less_silica_eV": -1.247, "slab_gap_eV": 2.808, "highest_filled_state_shares": {"O": 0.94, "Si": 0.0, "Hf": 0.05, "Ti": 0.0, "Lu": 0.01}, "lowest_empty_state_shares": {"O": 0.2, "Si": 0.01, "Hf": 0.01, "Ti": 0.78, "Lu": 0.01}, "threshold_shift_V": -0.393, "largest_force_left_eV_per_angstrom": 0.103, "dopants": {"Lu": {"effective_coordination_number": 5.07, "oxygen_bond_angstrom": 2.188, "share_of_its_oxygens_on_Si": 0.33, "share_of_its_oxygens_on_Hf": 0.67}, "Ti": {"effective_coordination_number": 3.97, "oxygen_bond_angstrom": 1.844, "share_of_its_oxygens_on_Si": 0.6, "share_of_its_oxygens_on_Hf": 0.27}}, "Si_O_Si_bridges": 39, "oxygens_on_one_Si": 18, "O_O_bonds": 0}, "HSE06_on_that_structure": {"vacuum_step_hafnia_less_silica_eV": -1.33, "slab_gap_eV": 4.051}, "structure_from_the_learned_potentials": {"cell_angstrom": [10.5, 10.5, 29.0], "elements": "O O Si O Si O Si O O O O Si O Si O O Si O O O O O O Si O O O O Si O O O Si Si Si O O Si O O Si O Si O O Si Si O O Si O Si Si O Si Si O O O O O O O O O O O Si O O Si Si O O Hf Hf O O O Hf Hf O O O O Hf Hf O Hf O Hf Hf O O O O O O O Hf Hf O O O O O O O O O Hf Hf O O O Hf Hf O O Hf O Hf O O O O Hf O Hf Hf O Hf Hf O O O O O Hf O Hf O O O O O O Ti O O O Lu O O O O Ti O O Ti Lu O Ti Lu Lu O", "tags": "0000110011101101010100000011000010000101101100111010111101000110010010101112212211121221222121112122111121111221121212222122211122211222121212211111111111111111111111", "positions_angstrom": [[2.664, 7.051, 7.48], [5.564, 3.476, 7.951], [6.219, 0.589, 6.981], [2.446, 10.055, 8.891], [2.34, 5.011, 13.139], [9.127, 1.613, 10.323], [6.163, 3.412, 6.45], [1.375, 8.033, 5.447], [2.682, 8.082, 12.137], [7.126, 6.642, 10.252], [8.144, 3.703, 15.378], [8.824, 4.387, 7.268], [3.217, 8.536, 14.62], [5.651, 2.974, 11.453], [7.292, 1.156, 8.093], [0.067, 5.238, 11.027], [5.41, 6.345, 5.957], [3.974, 7.106, 9.854], [6.736, 7.254, 5.648], [0.138, 9.928, 10.132], [0.376, 8.959, 7.698], [8.032, 5.595, 7.948], [9.531, 3.603, 8.509], [0.558, 3.048, 8.531], [3.46, 4.846, 8.529], [6.916, 9.828, 6.246], [2.106, 3.843, 16.518], [5.067, 7.016, 12.216], [0.179, 8.973, 6.1], [4.008, 6.889, 5.263], [3.392, 2.081, 8.551], [5.607, 4.732, 5.633], [8.918, 2.531, 14.481], [7.649, 8.38, 6.438], [3.836, 6.4, 8.407], [9.908, 4.815, 6.128], [5.872, 1.86, 5.984], [0.313, 8.895, 15.758], [5.21, 6.528, 7.556], [1.357, 7.662, 9.864], [9.33, 0.02, 10.844], [7.77, 8.082, 8.049], [3.648, 6.974, 11.428], [9.563, 6.973, 9.438], [9.162, 8.438, 5.801], [3.307, 0.58, 7.929], [8.064, 6.825, 8.96], [10.247, 7.549, 11.975], [9.24, 10.26, 12.398], [0.934, 4.253, 6.022], [3.206, 4.207, 14.255], [4.21, 3.451, 8.815], [7.626, 1.181, 9.676], [6.59, 2.07, 10.49], [1.116, 9.129, 9.124], [2.092, 7.934, 13.657], [0.987, 2.714, 5.401], [4.512, 3.476, 10.413], [1.383, 4.032, 7.552], [1.86, 5.415, 5.389], [4.829, 0.07, 7.677], [0.948, 2.928, 10.104], [7.867, 10.122, 10.152], [2.594, 0.757, 6.474], [7.766, 3.491, 6.469], [7.655, 6.674, 13.31], [0.278, 0.039, 5.593], [2.464, 6.873, 5.86], [10.482, 2.361, 15.027], [0.528, 1.597, 7.782], [0.124, 6.854, 10.617], [1.073, 1.298, 6.252], [6.668, 7.595, 15.864], [4.648, 6.217, 15.325], [8.785, 5.244, 19.596], [2.521, 8.773, 23.316], [1.051, 8.776, 21.923], [5.073, 3.593, 20.131], [9.021, 8.784, 21.716], [2.523, 1.772, 23.316], [8.55, 8.88, 19.617], [5.182, 2.13, 12.72], [7.632, 6.935, 19.622], [1.375, 0.025, 23.737], [7.809, 0.18, 19.929], [2.522, 5.27, 23.314], [10.439, 3.523, 22.201], [0.235, 1.839, 18.226], [7.776, 5.275, 23.3], [3.82, 7.022, 23.686], [5.185, 7.024, 22.21], [4.282, 1.796, 19.426], [3.819, 0.023, 23.691], [10.066, 5.252, 18.034], [7.183, 5.228, 17.325], [4.48, 5.241, 17.766], [9.022, 1.774, 21.718], [10.111, 6.961, 20.085], [1.054, 5.272, 21.918], [5.183, 0.024, 22.213], [3.757, 5.078, 19.629], [7.277, 9.035, 17.954], [5.012, 10.482, 20.106], [1.944, 8.516, 19.059], [3.768, 8.778, 21.73], [9.982, 8.884, 18.211], [9.189, 9.149, 15.484], [2.723, 3.208, 19.278], [5.776, 10.245, 15.509], [6.297, 8.775, 21.917], [5.186, 3.523, 22.21], [1.008, 3.726, 18.376], [7.835, 3.421, 19.157], [6.299, 1.772, 21.924], [10.245, 3.61, 20.081], [10.44, 7.024, 22.199], [3.837, 8.944, 19.5], [9.072, 7.027, 23.668], [6.629, 0.022, 23.735], [7.774, 8.775, 23.302], [9.025, 5.276, 21.715], [4.854, 8.414, 15.692], [1.375, 3.524, 23.737], [9.07, 0.027, 23.679], [3.771, 1.771, 21.73], [10.347, 0.077, 20.098], [1.01, 10.412, 18.41], [2.916, 0.363, 18.8], [7.777, 1.773, 23.306], [10.437, 0.027, 22.203], [3.819, 3.519, 23.686], [7.022, 3.152, 17.284], [8.982, 1.678, 19.543], [6.299, 5.275, 21.916], [6.63, 3.527, 23.731], [1.378, 7.021, 23.732], [4.707, 7.026, 19.931], [9.07, 3.525, 23.672], [0.658, 7.084, 18.348], [3.771, 5.27, 21.73], [7.67, 10.241, 16.369], [1.053, 1.775, 21.921], [6.631, 7.026, 23.73], [8.114, 1.376, 17.491], [0.711, 7.463, 16.375], [7.929, 1.246, 14.781], [5.489, 3.671, 15.664], [1.752, 2.869, 14.912], [9.198, 3.021, 12.895], [6.384, 4.354, 12.015], [1.769, 6.342, 13.866], [5.046, 1.699, 14.692], [2.998, 5.498, 11.751], [1.262, 3.768, 12.954], [1.965, 5.624, 18.909], [1.033, 10.141, 16.433], [6.632, 6.146, 11.906], [4.475, 8.408, 17.61], [2.936, 1.599, 14.916], [3.992, 4.732, 16.06], [6.224, 7.013, 18.072], [5.389, 2.106, 17.804], [10.454, 3.535, 11.567], [6.9, 5.564, 15.17], [9.107, 8.465, 13.341], [0.72, 8.728, 14.121]]}, "structure_after_r2SCAN": {"cell_angstrom": [10.5, 10.5, 29.0], "elements": "O O Si O Si O Si O O O O Si O Si O O Si O O O O O O Si O O O O Si O O O Si Si Si O O Si O O Si O Si O O Si Si O O Si O Si Si O Si Si O O O O O O O O O O O Si O O Si Si O O Hf Hf O O O Hf Hf O O O O Hf Hf O Hf O Hf Hf O O O O O O O Hf Hf O O O O O O O O O Hf Hf O O O Hf Hf O O Hf O Hf O O O O Hf O Hf Hf O Hf Hf O O O O O Hf O Hf O O O O O O Ti O O O Lu O O O O Ti O O Ti Lu O Ti Lu Lu O", "tags": "0000110011101101010100000011000010000101101100111010111101000110010010101112212211121221222121112122111121111221121212222122211122211222121212211111111111111111111111", "positions_angstrom": [[2.664, 7.051, 7.48], [5.564, 3.476, 7.951], [6.219, 0.589, 6.981], [2.446, 10.055, 8.891], [2.756, 5.257, 13.118], [9.177, 1.538, 10.23], [6.163, 3.412, 6.45], [1.375, 8.033, 5.447], [2.946, 8.325, 12.025], [7.091, 6.613, 10.175], [8.822, 4.095, 15.369], [8.824, 4.387, 7.268], [3.711, 8.798, 14.497], [5.751, 3.05, 11.408], [7.292, 1.156, 8.093], [0.374, 5.33, 10.956], [5.41, 6.345, 5.957], [4.086, 7.237, 9.758], [6.736, 7.254, 5.648], [0.114, 9.857, 10.142], [0.376, 8.959, 7.698], [8.032, 5.595, 7.948], [9.531, 3.603, 8.509], [0.558, 3.048, 8.531], [3.46, 4.846, 8.529], [6.916, 9.828, 6.246], [2.685, 4.196, 16.406], [5.298, 7.246, 12.151], [0.179, 8.973, 6.1], [4.008, 6.889, 5.263], [3.392, 2.081, 8.551], [5.607, 4.732, 5.633], [9.433, 2.847, 14.475], [7.649, 8.38, 6.438], [3.836, 6.4, 8.407], [9.908, 4.815, 6.128], [5.872, 1.86, 5.984], [0.844, 9.281, 15.64], [5.21, 6.528, 7.556], [1.432, 7.689, 9.814], [9.305, -0.013, 10.82], [7.77, 8.082, 8.049], [3.889, 7.19, 11.344], [9.55, 7.01, 9.565], [9.162, 8.438, 5.801], [3.307, 0.58, 7.929], [8.099, 6.83, 8.953], [10.486, 7.576, 12.046], [9.242, 10.237, 12.388], [0.934, 4.253, 6.022], [3.72, 4.46, 14.149], [4.21, 3.451, 8.815], [7.655, 1.181, 9.662], [6.7, 2.191, 10.427], [1.124, 9.143, 9.111], [2.524, 8.201, 13.596], [0.987, 2.714, 5.401], [4.531, 3.462, 10.415], [1.383, 4.032, 7.552], [1.86, 5.415, 5.389], [4.829, 0.07, 7.677], [1.034, 2.927, 10.082], [7.806, 10.12, 10.189], [2.594, 0.757, 6.474], [7.766, 3.491, 6.469], [7.948, 6.75, 13.184], [0.278, 0.039, 5.593], [2.464, 6.873, 5.86], [10.993, 2.557, 14.945], [0.528, 1.597, 7.782], [0.237, 6.936, 10.634], [1.073, 1.298, 6.252], [7.268, 7.907, 15.7], [5.203, 6.522, 15.145], [9.459, 5.621, 19.447], [3.261, 9.177, 23.157], [1.791, 9.18, 21.763], [5.79, 3.984, 19.953], [9.762, 9.188, 21.556], [3.263, 2.175, 23.156], [9.246, 9.235, 19.499], [5.41, 2.189, 12.702], [8.318, 7.307, 19.507], [2.116, 0.428, 23.577], [8.553, 0.545, 19.82], [3.262, 5.673, 23.154], [11.179, 3.926, 22.041], [0.946, 2.234, 18.07], [8.516, 5.678, 23.141], [4.56, 7.426, 23.527], [5.925, 7.427, 22.051], [4.964, 2.176, 19.289], [4.559, 0.426, 23.532], [10.744, 5.645, 17.902], [7.818, 5.578, 17.289], [5.113, 5.606, 17.585], [9.762, 2.177, 21.559], [10.804, 7.37, 19.932], [1.794, 5.676, 21.758], [5.923, 0.427, 22.054], [4.452, 5.463, 19.473], [7.894, 9.395, 17.88], [5.714, 10.875, 19.945], [2.632, 8.916, 18.895], [4.508, 9.181, 21.571], [10.651, 9.294, 18.084], [9.719, 9.576, 15.44], [3.419, 3.604, 19.157], [6.324, 10.503, 15.436], [7.038, 9.178, 21.758], [5.926, 3.926, 22.05], [1.692, 4.128, 18.277], [8.546, 3.775, 19.057], [7.04, 2.175, 21.764], [10.947, 4.005, 19.942], [11.181, 7.427, 22.04], [4.522, 9.342, 19.338], [9.813, 7.43, 23.509], [7.369, 0.425, 23.576], [8.515, 9.178, 23.142], [9.766, 5.679, 21.556], [5.4, 8.681, 15.521], [2.115, 3.927, 23.578], [9.811, 0.43, 23.519], [4.512, 2.174, 21.57], [11.109, 0.488, 19.95], [1.709, 10.802, 18.234], [3.621, 0.748, 18.628], [8.517, 2.176, 23.147], [11.177, 0.43, 22.044], [4.56, 3.923, 23.526], [7.699, 3.5, 17.219], [9.714, 2.043, 19.405], [7.04, 5.678, 21.756], [7.37, 3.931, 23.572], [2.118, 7.424, 23.572], [5.416, 7.419, 19.769], [9.81, 3.929, 23.512], [1.342, 7.473, 18.21], [4.512, 5.673, 21.57], [8.202, 10.611, 16.336], [1.794, 2.178, 21.762], [7.371, 7.429, 23.57], [8.797, 1.73, 17.408], [1.232, 7.834, 16.241], [8.269, 1.709, 14.793], [6.099, 4.025, 15.537], [2.3, 3.106, 14.896], [9.584, 3.224, 12.859], [6.447, 4.454, 11.953], [2.237, 6.599, 13.863], [5.678, 1.977, 14.7], [3.277, 5.704, 11.671], [1.689, 4.005, 12.967], [2.655, 6.023, 18.776], [1.662, 10.497, 16.261], [6.775, 6.229, 11.879], [5.102, 8.732, 17.446], [3.53, 1.908, 15.015], [4.571, 5.043, 15.913], [6.888, 7.4, 17.961], [6.058, 2.42, 17.628], [10.879, 3.701, 11.621], [7.435, 5.834, 15.113], [9.398, 8.519, 13.443], [1.158, 9.026, 14.001]]}, "run_times": ["melt and quench of 2 cells with the learned potential PET-MAD, 64 runs (166 atoms): 2,174 to 5,168 s each on 4 vCPUs (AMD EPYC, Intel Xeon).", "r²SCAN relaxation, 128 runs (166 atoms): 127 to 1,199 s each on 16 vCPUs (AMD EPYC, Intel Xeon).", "HSE06 single point, 3 runs (166 atoms): 508 to 997 s each on 16 vCPUs (AMD EPYC, Intel Xeon)."]}